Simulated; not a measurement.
{"material": "amorphous Si₉₁C₉ at 2.411 g/cm³", "nominal_atomic_percent": {"C": 9.0, "Si": 91.0}, "how_its_cells_were_made": "Learned potentials (NEPs) cooled 6 melts of about 100 atoms (starting temperature 2900 to 3300 K) at 6.2 to 430 K/ps, at the stated density. Of several coolings of each, the amorphous one of lowest energy was annealed by the learned potential PET-MAD. The amorphous ones were 2 from NEP89 and 4 from the NEP fitted to PBEsol. VASP, in r²SCAN+rVV10 without spin, then relaxed each glass's atoms at 0 K. Springs hindered gas molecules from forming while it was hot. The density is an input. So fast a quench leaves far more dangling bonds than a real film has, and the composition may really crystallise or unmix.", "cell": "Number 1 of 6. One cell's values scatter about the glass's.", "atoms_in_the_cell": {"C": 9, "Si": 91}, "structure": {"method": "A learned potential's quench, last relaxed in r²SCAN+rVV10 by our DFT code.", "cubic_cell_side_angstrom": 12.242, "positions_angstrom": {"C": [[9.22, 2.48, 10.72], [11.94, 2.13, 9.83], [6.81, 2.97, 7.53], [8.96, 0.53, 6.92], [7.39, 4.79, 12.22], [10.85, 5.19, 9.85], [8.09, 1.9, 9.79], [10.06, 6.16, 9.09], [9.92, 3.35, 7.79]], "Si": [[0.02, 1.24, 3.16], [9.02, 9.97, 0.41], [7.64, 4.37, 4.5], [10.0, 4.64, 4.21], [2.16, 1.62, 4.06], [2.1, 0.12, 7.75], [7.55, 9.31, 6.59], [11.94, 8.38, 10.83], [2.16, 8.18, 7.79], [4.93, 5.75, 6.98], [1.01, 3.12, 10.72], [2.22, 3.84, 4.84], [2.03, 4.82, 0.99], [3.17, 3.65, 10.17], [4.41, 8.1, 7.12], [0.95, 10.25, 1.46], [1.39, 6.9, 11.58], [2.63, 7.39, 3.28], [8.44, 10.47, 10.45], [11.61, 3.02, 6.86], [3.77, 11.26, 2.36], [5.82, 8.76, 1.59], [5.87, 11.7, 8.34], [0.06, 1.24, 8.16], [10.48, 11.94, 7.73], [10.43, 6.25, 5.9], [6.76, 5.19, 10.44], [8.46, 6.79, 9.99], [7.44, 11.69, 6.62], [0.43, 6.86, 6.61], [2.27, 8.3, 1.14], [4.79, 6.69, 10.75], [10.96, 2.51, 4.67], [4.17, 1.07, 7.92], [8.59, 6.31, 0.14], [11.02, 9.74, 6.95], [5.78, 5.24, 3.32], [1.79, 2.54, 0.62], [10.5, 3.38, 9.56], [4.44, 11.18, 4.63], [3.57, 0.0, 11.27], [0.33, 10.57, 10.38], [4.26, 8.53, 12.13], [12.11, 5.15, 11.17], [11.22, 9.14, 0.7], [1.5, 5.31, 3.14], [7.59, 8.8, 9.01], [12.1, 1.29, 0.8], [7.13, 4.73, 6.88], [3.96, 4.95, 12.02], [3.79, 10.1, 10.41], [0.81, 8.17, 4.51], [8.75, 3.4, 0.09], [10.72, 1.29, 11.08], [6.52, 3.0, 9.43], [1.32, 11.86, 12.08], [8.05, 8.15, 1.53], [7.96, 1.8, 1.7], [10.44, 11.48, 9.99], [9.35, 5.16, 7.6], [5.36, 9.45, 8.85], [6.03, 11.07, 1.75], [9.64, 11.2, 3.59], [0.56, 10.28, 5.37], [5.85, 4.38, 1.04], [11.23, 7.73, 8.6], [2.75, 6.78, 9.6], [2.01, 10.27, 8.83], [1.18, 4.61, 6.83], [7.63, 2.02, 3.99], [6.09, 0.59, 5.03], [2.33, 11.88, 5.49], [5.71, 0.23, 12.11], [7.17, 0.23, 10.22], [11.4, 5.61, 2.64], [11.34, 7.94, 2.78], [5.04, 7.55, 3.48], [5.64, 2.08, 1.3], [3.09, 4.89, 8.26], [4.48, 1.84, 10.03], [5.44, 9.06, 5.3], [9.29, 8.82, 3.47], [9.35, 0.87, 5.09], [4.49, 4.3, 5.14], [10.5, 4.95, 0.59], [5.38, 2.36, 6.4], [11.97, 11.19, 3.39], [9.46, 8.38, 5.71], [8.49, 2.09, 7.87], [8.31, 11.74, 1.8], [3.48, 1.41, 2.1]]}}, "density": {"method": "It's an input.", "g_per_cm3": 2.41}, "pressure": {"method": "The static pressure at that density, in r²SCAN+rVV10 by our DFT code.", "known_error": "It was within 1.5 GPa of VASP's in 19 films. It depends on the quench, and isn't a prediction of a deposited film's stress.", "gpa": -0.5}, "thermal_conductivity": {"method": "Calculated by the harmonic theory of Allen and Feldman, in r²SCAN+rVV10 without spin, by our plane-wave PAW DFT code. That relaxed the cell's atoms again at its volume, to 0.003 eV/Å, and found its force constants by perturbation theory, at 500 eV and the k-point (¼, ¼, ¼). They were interpolated to 4×4×4 wavevectors. The long-ranged forces of the Born charges are left out in this cell, where the filled and empty levels at that k-point, which may be a defect's, lie within 0.5 eV, and the levels there are smeared by 0.05 eV. A mode's diffusivity sums its couplings to the others by the heat flux, and we gave that sum's delta function a Gaussian's standard deviation of 1.2 meV, which is four spacings of the lower half of the modes. The modes have Bose–Einstein statistics, and the structure is frozen at every temperature. Anharmonicity, the long free paths of sound waves, any electrons' heat and a film's interfaces are left out.", "known_error": "It failed its check, and can read far too low. For 17 films of silicon nitride, silicon and carbon at room temperature, it gave a median 0.7 of the measured value, and 0.4 to 1.0 for eight in ten. It told them apart no better than one constant does. Hydrogenated silicon came out at a third of the measured value, and a bulk diamond-like carbon at under a tenth. Three carbon films read 0.8 to 1.5 at room temperature, and 0.4 to 0.9 at 100 K.", "cautions": ["Some of these results are doubtful; see the notes after them."], "at_300_k_w_per_m_k": 0.768, "along_x_y_and_z_at_300_k_w_per_m_k": [0.769, 0.814, 0.721], "by_temperature_w_per_m_k": {"100 K": 0.442, "150 K": 0.594, "200 K": 0.682, "250 K": 0.735, "300 K": 0.768, "400 K": 0.804, "500 K": 0.823, "600 K": 0.833}, "notes_on_the_results": {"cautions": ["In this cell, halving or doubling the Gaussian changes the value at 100 K by 14%."]}}, "run_times": ["r²SCAN+rVV10 relaxation, perturbation theory and Allen–Feldman sums in our DFT code (100 atoms): 759 s on 16 vCPUs (AMD EPYC)."]}